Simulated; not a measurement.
{"formula": "SrAgW2O8", "space_group": "P-1", "property": "orbital make-up of the electronic states", "method": {"name": "r²SCAN, with Löwdin's projections of the states", "program": "our DFT code", "known_error": "In our tests on 61 crystals, our DFT code and VASP agreed within 0.05 eV on a centre and 1 point on a share nine times in ten, but another choice of orbitals often changes a share by 10 to 60% of itself, and typically moves a centre by 0.1 eV, or by 0.3 for an early metal's d and 0.7 for a metal's p."}, "notes": ["Our DFT code projects the states on free atoms' orbitals, made orthogonal by Löwdin's method, and our own script averages over energy, so counts and shares are approximate.", "A shell's centre is the mean energy of the middle 80% of its filled states, over all its element's atoms, and its marks are the means around their 10% and 90% points. Its count includes its share of the bonds, so a formally empty shell has one too.", "What a shell has below the lowest energy that is counted, as in the 2s bands of N, O and F, is left out, so its count can be short.", "Energies are from the valence-band top, and states are counted down to −12 eV. A shell may have gaps between its marks, so its centre is a mean and needn't be a level. Weight in a distant band can pull a mark far out, and the centre too.", "The shares of the highest filled and the lowest empty state are means over any states that are degenerate with them. Those within 0.3 eV can differ, since a flatter band nearby can outweigh that state.", "The rest of the states lies in shells that aren't named, such as most elements' outer s, or in no orbital, as between the atoms. Most metals' empty p shells aren't projected on, so their neighbours' counts and shares take in part of that weight.", "The empty d shell of Sr is projected on for the shares, and not for the counts.", "The d shell of Sr is wide enough to take in part of the neighbours' states, so its weight in the filled states can be too high.", "These states are calculated without spin–orbit coupling, which would split W 5d.", "The remaining notes are on the crystal's structure and ground state.", "r²SCAN can choose the wrong magnetic order, or give one to a crystal that really has none."], "caution": "The crystal's structure or ground state is in some doubt; see the notes after the results.", "structure": {"cell": {"a": 4.992, "b": 6.269, "c": 6.239, "alpha": 68.28, "beta": 89.06, "gamma": 69.02}, "sites": [["Ag", "1a", 0, 0, 0], ["Sr", "1f", 0.5, 0, 0.5], ["W", "2i", 0.2526, 0.4841, 0.831], ["O", "2i", 0.1312, 0.3187, 0.1751], ["O", "2i", 0.2343, 0.2253, 0.7769], ["O", "2i", 0.2946, 0.6813, 0.5599], ["O", "2i", 0.3541, 0.6919, -0.0003]], "relaxed_in": "r²SCAN", "starting_structure": "a calculated one from the Alexandria database"}, "values": {"filled_shells": {"Ag 4d": {"electrons_per_atom": 9.4, "centre_eV": -3.2, "lower_mark_eV": -5.3, "upper_mark_eV": -1.4}, "W 5d": {"electrons_per_atom": 3.1, "centre_eV": -4.79, "lower_mark_eV": -6.2, "upper_mark_eV": -2.9}, "O 2p": {"electrons_per_atom": 4.9, "centre_eV": -3.19, "lower_mark_eV": -5.7, "upper_mark_eV": -1.3}}, "shares_within_0.3_eV_of_the_valence_band_top_percent": {"O 2p": 59, "Ag 4d": 32, "W 5d": 4, "the rest": 5}, "shares_within_0.3_eV_of_the_conduction_band_bottom_percent": {"O 2p": 45, "Ag 4d": 42, "W 5d": 6, "the rest": 6}, "shares_of_the_highest_filled_state_percent": {"O 2p": 64, "Ag 4d": 29, "W 5d": 3, "the rest": 4}, "shares_of_the_lowest_empty_state_percent": {"Ag 4d": 44, "O 2p": 40, "W 5d": 7, "Sr 4d": 1, "the rest": 8}}, "ground_state": {"method": "r²SCAN", "program": "our DFT code", "energy_above_hull_meV_per_atom": 41, "magnetic_order": "antiferromagnetic"}, "notes_on_the_results": {"notes": ["The remaining notes are on the crystal's structure and ground state.", "Without a U, the gap in r²SCAN of a compound with moments on an open d shell can be several times too narrow."]}, "run_times": {"this_property": ["Our DFT code, r²SCAN single point with density of states, 2 runs (24 atoms, 100 k-points, 600-point k-mesh for the density of states, spin-polarised): 3.0 to 3.7 min each on 16 vCPUs (AMD EPYC).", "Of these, the runs added for the analysis of the shells (methods run: r²SCAN) used 47 vCPU-minutes.", "Of these, the runs added for the analysis of the band edges (methods run: r²SCAN) used 59 vCPU-minutes.", "A calculation may also rest on runs that weren't added for it."]}}